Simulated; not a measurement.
{"formula": "C15H11NO4S", "space_group": "P-1", "property": "refractive index and optical absorption", "method": {"name": "r²SCAN+rVV10 by independent particles, moved to HSE06's gap, without excitons, local fields, phonons or spin–orbit coupling", "program": "dft", "known_error": "In our tests on three crystals of molecules or rare-gas atoms the refractive index was 6 to 9% too high, partly because their relaxed cells are denser than the measured ones."}, "notes": ["Local fields, which are strong in a molecule or a molecular ion, would lower the index most along its bonds, and can halve the birefringence, though they hardly changed a carbonate's.", "The onsets rest on HSE06's gap, which is too narrow in such crystals, and leave out excitons, which lower a real edge and so take back much of that error, or reverse it. In our two tests, that gap lay 0.3 and 0.4 eV above the measured edge of absorption.", "Coordinates of k are in the reciprocal axes of the conventional cell.", "The remaining notes are on the crystal's structure and ground state.", "In a crystal of molecules, the gap in r²SCAN+rVV10 was typically 35 to 45% narrower than by G₀W₀ in our tests."], "values": {"refractive_index_at_long_wavelengths": 1.89, "electronic_permittivity": 3.58, "refractive_index_at_589_nm": 1.98, "refractive_index_at_589_nm_by_polarisation": {"at 60° from c": 1.57, "at 20° from b": 2.08, "at 25° from a": 2.24}, "birefringence_at_long_wavelengths": 0.545, "birefringence_at_589_nm": 0.671, "abbe_number": 12, "onset_of_direct_absorption_at_1_per_μm_eV": 3.63, "onset_above_band_gap_eV": 0.08, "onset_of_direct_absorption_at_10_per_μm_eV": 3.63, "direct_absorption_at_589_nm_per_μm": 0, "efficiency_of_an_ideal_solar_cell_0.5_μm_thick_by_direct_absorption_percent": 0.8}, "structure": {"cell": {"a": 8.526, "b": 8.825, "c": 9.688, "alpha": 97, "beta": 115.42, "gamma": 104.34}, "sites": [["C", "2i", 0.0039, 0.2919, 0.2452], ["C", "2i", 0.0715, 0.3721, 0.16], ["C", "2i", 0.1173, 0.6667, 0.6975], ["C", "2i", 0.1374, 0.093, 0.2264], ["C", "2i", 0.154, 0.5215, 0.708], ["C", "2i", 0.1664, 0.9537, 0.2699], ["C", "2i", 0.1738, 0.3116, 0.0963], ["C", "2i", 0.2007, 0.7749, 0.6342], ["C", "2i", 0.2023, 0.1616, 0.1303], ["C", "2i", 0.2601, 0.8803, 0.2131], ["C", "2i", 0.2743, 0.4877, 0.6576], ["C", "2i", 0.2937, 0.0824, 0.0719], ["C", "2i", 0.3188, 0.7378, 0.583], ["C", "2i", 0.3223, 0.9437, 0.1128], ["C", "2i", 0.3572, 0.5943, 0.5948], ["H", "2i", 0.039, 0.4792, 0.1321], ["H", "2i", 0.091, 0.4351, 0.7553], ["H", "2i", 0.1119, 0.9062, 0.3442], ["H", "2i", 0.1724, 0.8875, 0.6261], ["H", "2i", 0.287, 0.7729, 0.2467], ["H", "2i", 0.3414, 0.1319, -0.0054], ["H", "2i", 0.3854, 0.8219, 0.5361], ["H", "2i", 0.3869, 0.344, 0.929], ["H", "2i", 0.3946, 0.8831, 0.0694], ["H", "2i", 0.4509, 0.567, 0.5562], ["H", "2i", 0.4189, 0.5765, 0.0885], ["O", "2i", 0.0392, 0.1578, 0.2808], ["O", "2i", 0.1589, 0.1779, 0.6344], ["O", "2i", 0.2332, 0.3818, 0.0145], ["O", "2i", 0.4355, 0.293, 0.6013], ["N", "2i", 0.4574, 0.3319, 0.8671], ["S", "2i", 0.3269, 0.3065, 0.6793]], "relaxed_in": "r²SCAN+rVV10", "starting_structure": "a measured one from the Crystallography Open Database"}, "ground_state": {"method": "r²SCAN+rVV10", "program": "dft", "energy_above_hull_meV_per_atom": 240, "magnetic_order": "none"}, "notes_on_the_results": {"notes": ["Every transition is moved up by 0.67 eV, which makes the least direct gap 3.63 eV, as in HSE06. The band gap in HSE06 is 3.56 eV, and without phonons nothing is absorbed between the two.", "The transition across r²SCAN+rVV10's least direct gap, at a point near k = (−0.5, 0.5, 0.37), is weak: its Kane energy 2|p|²/m is 0.75 eV, as a mean over polarisations. The first transition at that point whose mean Kane energy is 1 eV or more lies 0.08 eV higher. But absorption is strong just above that gap, so the transition across the least direct gap doesn't describe the edge.", "Some polarisation reaches 1 per μm at 3.63 eV, and at 3.86 eV all of them do, a spread of 0.22 eV. The first polarisation lies at 33° from a and the last at 58° from c, 85° apart.", "Up to 11 eV, the mean ε₂, smoothed by 0.1 eV, has peaks of 4.4 at 3.8 eV, 3.9 at 5.6 eV and 3.3 at 6.5 eV.", "The remaining notes are on the crystal's structure and ground state.", "Its volume ends 6% smaller than in the measured structure from which it began. The calculation leaves out thermal and zero-point expansion."]}, "run_times": {"this_property": ["HSE06 single point with band energies (64 atoms, 18 k-points, bands at 8 k-points): 68 s on 32 vCPUs (Intel Xeon).", "r²SCAN+rVV10 single point with independent-particle optics (64 atoms, 36 k-points, 257 bands, k·p interpolation between the k-points): 49 s on 16 vCPUs (Intel Xeon).", "r²SCAN+rVV10 single point with independent-particle optics (64 atoms, 36 k-points, 1 k-point for the optics, 89 empty bands): 72 s on 16 vCPUs (Intel Xeon).", "Together these used 69 vCPU-minutes."]}}